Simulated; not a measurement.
{"formula": "KBa2MnCl8", "space_group": "P-1", "property": "electric field gradients and quadrupole couplings", "method": {"name": "r²SCAN+U+rVV10 (U = 1.7 eV on Mn)", "program": "dft", "known_error": "In our tests on 74 crystals, none a known magnet or with a U, 83 quadrupole couplings lay typically 10% from the measured ones, but small ones can be far off, and in four salts with nearly degenerate d orbitals Fe's Mössbauer splittings were mostly 1.6 to 3 times too large."}, "notes": ["The gradients are for atoms at rest. Vzz is the tensor's principal value of largest size. A coupling is the size of eQVzz/h, for the isotope's tabulated quadrupole moment Q (Stone, IAEA, INDC(NDS)-0833, 2021). A site's number counts its element's sites in the structure's order.", "The gradients are those of the magnetic state, whose order, uneven filling of the orbitals or slight distortion can give a site a gradient or an asymmetry that the structure's symmetry forbids. Where it makes a site's atoms differ, the largest is given. An NQR line leaves out the hyperfine field of that order, which would split it.", "The remaining notes are on the crystal's structure and ground state.", "In our tests on five chlorides and bromides, the gap in r²SCAN with a U was up to 1.5 eV too narrow.", "r²SCAN+U+rVV10 can choose the wrong magnetic order, or give one to a crystal that really has none."], "caution": "The crystal's structure or ground state is in some doubt; see the notes after the results.", "structure": {"cell": {"a": 5.847, "b": 6.837, "c": 8.695, "alpha": 89.17, "beta": 74.16, "gamma": 85.49}, "sites": [["K", "1a", 0, 0, 0], ["Ba", "2i", 0.326, 0.4822, 0.2866], ["Mn", "1b", 0, 0, 0.5], ["Cl", "2i", 0.1657, 0.2313, 0.6155], ["Cl", "2i", 0.2068, 0.7116, 0.6295], ["Cl", "2i", 0.276, 0.3618, 0.9702], ["Cl", "2i", 0.317, -0.0105, 0.272]], "relaxed_in": "r²SCAN+U+rVV10 (U = 1.7 eV on Mn)", "starting_structure": "a calculated one from the Alexandria database"}, "values": {"sites": {"K": {"Vzz_1e21_V_per_m2": -3.31, "asymmetry": 0.54, "isotope": "39K", "quadrupole_coupling_size_MHz": 4.83, "highest_NQR_line_MHz": 2.53}, "Ba": {"Vzz_1e21_V_per_m2": -6.99, "asymmetry": 0.79, "isotope": "137Ba", "quadrupole_coupling_size_MHz": 39.9, "highest_NQR_line_MHz": 21.9}, "Mn": {"Vzz_1e21_V_per_m2": -1.38, "asymmetry": 0.27, "isotope": "55Mn", "quadrupole_coupling_size_MHz": 11.0, "highest_NQR_line_MHz": 3.25}, "Cl1": {"Vzz_1e21_V_per_m2": 13.4, "asymmetry": 0.07, "Vzz_axis": "towards a neighbouring Mn", "isotope": "35Cl", "quadrupole_coupling_size_MHz": 26.4, "highest_NQR_line_MHz": 13.2}, "Cl2": {"Vzz_1e21_V_per_m2": 4.73, "asymmetry": 0.39, "Vzz_axis": "at 13° to its shortest bond (to Mn)", "isotope": "35Cl", "quadrupole_coupling_size_MHz": 9.34, "highest_NQR_line_MHz": 4.79}, "Cl3": {"Vzz_1e21_V_per_m2": -1.5, "asymmetry": 0.73, "Vzz_axis": "at 76° to its shortest bond (to Ba)", "isotope": "35Cl", "quadrupole_coupling_size_MHz": 2.96, "highest_NQR_line_MHz": 1.61}, "Cl4": {"Vzz_1e21_V_per_m2": 14.0, "asymmetry": 0.36, "Vzz_axis": "towards a neighbouring Mn", "isotope": "35Cl", "quadrupole_coupling_size_MHz": 27.6, "highest_NQR_line_MHz": 14.1}}}, "ground_state": {"method": "r²SCAN+U+rVV10", "program": "dft", "energy_above_hull_meV_per_atom": 66, "magnetic_order": "ferromagnetic", "kind_of_order_is_decided_in_this_method": false}, "notes_on_the_results": {"notes": ["By Löwdin's projections, Cl1's p orbital along the axis of Vzz holds 1.68 electrons, and the two across it 1.89 each on average; Cl2's p orbital along the axis of Vzz holds 1.82 electrons, and the two across it 1.88 each on average; Cl4's p orbital along the axis of Vzz holds 1.69 electrons, and the two across it 1.90 each on average. These counts move charge from anions to cations, so they compare only between sites with like neighbours, and to about 0.03 electron. In our tests such counts followed large changes of a gradient, but not always those of about 10%.", "The remaining notes are on the crystal's structure and ground state.", "The magnetic order is undecided, since the lowest states are too close to rank with confidence.", "The gap depends on the order: in r²SCAN+U+rVV10 and on the same k-points, another state, with opposed spins and no net moment, has a gap that is 0.06 eV wider.", "The electrons with a U may settle in several states, and this is the lowest that a search found in this cell."]}, "run_times": {"this_property": ["r²SCAN+U+rVV10 single point with electric field gradients (12 atoms, 144 k-points, spin-polarised): 67 s on 16 vCPUs (Intel Xeon).", "r²SCAN+U+rVV10 single point (12 atoms, 144 k-points, spin-polarised): 80 s on 16 vCPUs (Intel Xeon).", "Together these used 39 vCPU-minutes."]}}